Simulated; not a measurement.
{"formula": "CaMnFeF6", "space_group": "P4_2nm", "property": "relaxed structure and formation energy", "method": {"name": "r²SCAN+U (U = 1.7 eV on Mn and 2.5 eV on Fe)", "program": "dft", "known_error": "On oxides and halides with a U in our tests, it missed measured formation enthalpies by 0.03 eV per atom and volumes by 1% on average. Its competing phases and elements may have used any of our builds. Put on one zero, their energies agreed within 0.13 meV per atom in nine of ten, but about one magnetic run in fifty ended in another state."}, "notes": ["A learned potential took the relaxation's first steps, and DFT finished it. No distortion of lower symmetry was looked for, except any that an order of spins or orbitals brings, so the crystal may be unstable against one.", "The hull is built from a list of measured and predicted phases of these elements, in the same method. Most of those were relaxed by a learned potential and then loosely by DFT, which in a few left the potential's cell as it was.", "The energies of the metals with a U, and of O₂, F₂ and Cl₂, each have a shift that is fitted to measured formation enthalpies.", "In our tests on fluorides of Cr and Co, the method favoured the metal's higher valence by about 0.2 eV per metal atom, which bears on the energy above the hull.", "A label such as F1 counts that element's sites, in the structure's order.", "The formation energy is relative to fcc Ca, Mn's fitted energy, Fe's fitted energy and F₂'s fitted energy.", "Our list of phases has no other structure of this formula, so none was compared.", "In our tests on five chlorides and bromides, the gap in r²SCAN with a U was up to 1.5 eV too narrow. We have tested no fluoride, whose gap may be several eV too narrow.", "r²SCAN+U can choose the wrong magnetic order, or give one to a crystal that really has none."], "caution": "Some of these results are doubtful; see the notes after them.", "structure": {"cell": {"a": 4.931, "c": 10.138}, "sites": [["Ca", "2a", 0, 0, 0], ["Mn", "2a", 0, 0, 0.3331], ["Fe", "2a", 0, 0, 0.6672], ["F", "4c", 0.1837, 0.1837, 0.5013], ["F", "4c", 0.1999, 0.1999, 0.8256], ["F", "4c", 0.2082, 0.2082, 0.1736]], "relaxed_in": "r²SCAN+U (U = 1.7 eV on Mn and 2.5 eV on Fe)", "before_relaxation": {"source": "a calculated one from the Alexandria database", "space_group": "P4_2nm", "cell": {"a": 5.006, "c": 10.223}, "sites": [["Ca", "2a", 0, 0, 0], ["Mn", "2a", 0, 0, 0.3333], ["Fe", "2a", 0, 0, 0.6673], ["F", "4c", 0.1842, 0.1842, 0.5017], ["F", "4c", 0.1995, 0.1995, 0.8255], ["F", "4c", 0.2074, 0.2074, 0.1737]]}}, "values": {"formation_energy_eV_per_atom": -3.213, "energy_above_hull_meV_per_atom": 36, "band_gap_eV": 3.08, "gap_is_direct": false, "least_direct_gap_eV": 3.11, "density_g_per_cm3": 3.57, "volume_Å3_per_atom": 13.7, "magnetic_order": "ferrimagnetic", "kind_of_order_is_decided_in_this_method": true, "net_moment_μB_per_formula_unit": 1.0, "dimensions_of_bonding": 3, "is_polar": true, "nearest_neighbours_Å": {"Fe–F": 2.04, "Mn–F": 2.09, "Ca–F": 2.21}, "neighbours": {"Ca": "6 F (2 at 2.21, 2 at 2.25 and 2 at 2.28 Å) [CaF₆ octahedron, angles 76 to 102°]", "Mn": "6 F (2 at 2.09, 2 at 2.13 and 2 at 2.17 Å) [MnF₆ octahedron, angles 74 to 101°]", "Fe": "6 F (2 at 2.04, 2 at 2.11 and 2 at 2.13 Å) [FeF₆ octahedron, angles 75 to 102°]", "F1": "1 Fe at 2.11 Å, 1 Mn at 2.13 Å and 1 Ca at 2.21 Å", "F2": "1 Mn at 2.09 Å, 1 Fe at 2.13 Å and 1 Ca at 2.25 Å", "F3": "1 Fe at 2.04 Å, 1 Mn at 2.17 Å and 1 Ca at 2.28 Å"}, "shortest_distances_of_other_pairs_Å": {"Ca–Fe": 3.37, "Ca–Mn": 3.38, "Mn–Fe": 3.39}, "lowest_mixture_of_other_formulas": [{"formula": "CaF2", "space_group": "Fm-3m", "share_of_atoms": 0.333, "formation_energy_eV_per_atom": -4.259, "structure_is_from": "the Materials Project"}, {"formula": "FeF2", "space_group": "P4_2/mnm", "share_of_atoms": 0.333, "formation_energy_eV_per_atom": -2.537, "structure_is_from": "the Materials Project"}, {"formula": "MnF2", "space_group": "P4_2/mnm", "share_of_atoms": 0.333, "formation_energy_eV_per_atom": -2.953, "structure_is_from": "the Materials Project"}], "energy_above_that_mixture_meV_per_atom": 36}, "notes_on_the_results": {"notes": ["Through its 6 F, Ca shares edges with 1 Mn and 1 Fe, and corners with 4 Mn and 4 Fe. Through its 6 F, Mn shares edges with 1 Ca and 1 Fe, and corners with 4 Ca and 4 Fe. Through its 6 F, Fe shares edges with 1 Ca and 1 Mn, and corners with 4 Ca and 4 Mn.", "Occupations of the d shells' natural orbitals, out of 1 for each spin, with U = 2.5 eV on Fe and 1.7 eV on Mn: Mn, majority 1.00 × 3, 0.99 × 2 and minority 0.07, 0.06, 0.03, 0.02 × 2; Fe, majority 1.00 × 4, 0.99 and minority 0.99, 0.09, 0.06, 0.03, 0.02.", "The electrons with a U may settle in several states, and this is the lowest that a search found in this cell.", "The band gap is indirect, from A to Γ. Both edges of the gap belong to the majority spin. The least direct gap within one spin lies at Γ."]}, "run_times": {"relaxation_and_ground_state": ["The learned potential PET-OMat, first guess at the structure, which DFT may not use (18 atoms): 16 s on 4 vCPUs (AMD EPYC).", "r²SCAN+U single point, 12 runs (18 atoms, spin-polarised): from 17 s (32 k-points, light settings) to 32 s (75 k-points, light settings) on 4 vCPUs (AMD EPYC), summing to 5.2 min.", "r²SCAN+U single point, 12 runs (spin-polarised): from 13 s (36 atoms, 32 k-points, light settings) to 26 s (18 atoms, 192 k-points) on 16 vCPUs (AMD EPYC), summing to 3.6 min.", "r²SCAN+U search for the lowest filling of the orbitals, 2 runs (18 atoms, spin-polarised, light settings): 25 s (18 k-points) and 51 s (8 k-points) on 4 vCPUs (AMD EPYC).", "r²SCAN+U relaxation (18 atoms, 75 k-points, spin-polarised, 5 steps): 17 s on 16 vCPUs (AMD EPYC).", "r²SCAN+U single point with band energies, 2 runs (18 atoms, 192 k-points, spin-polarised): 20 s (bands at 15 k-points) and 32 s (bands at 47 k-points) on 16 vCPUs (AMD EPYC).", "Together these used 1.7 vCPU-hours."]}}